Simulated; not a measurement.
{"material": "amorphous Ti₆₂Nb₂₄La₁₄ oxide", "nominal_atomic_percent": {"La": 4.59, "Nb": 7.87, "O": 67.21, "Ti": 20.33}, "how_its_cells_were_made": "The learned potential PET-MAD-S 1.6 cooled 6 melts of about 99 atoms (starting temperature 3000 to 4000 K) at 67 to 88 K/ps, with its pressure corrected to DFT's, to 45% of their starting temperature, and then to 300 K in a few ps. VASP, in r²SCAN+rVV10 without spin, then relaxed each glass's atoms and volume at 0 K. Springs kept the hot anions from pairing. So fast a quench leaves more disorder than a real glass has, and the composition may really crystallise or unmix.", "cell": "Number 5 of 6. One cell's values scatter about the glass's.", "atoms_in_the_cell": {"La": 5, "Nb": 7, "O": 65, "Ti": 20}, "structure": {"method": "A learned potential's quench, last relaxed in r²SCAN+rVV10 by our DFT code.", "cubic_cell_side_angstrom": 10.554, "positions_angstrom": {"La": [[2.32, 3.56, 6.6], [7.25, 10.52, 4.3], [0.58, 10.15, 5.07], [6.43, 5.97, 4.03], [3.12, 9.92, 8.54]], "Nb": [[5.88, 3.05, 1.63], [7.25, 5.63, 7.3], [3.45, 1.28, 3.95], [9.96, 5.3, 4.78], [2.42, 6.57, 4.67], [9.18, 2.52, 6.27], [9.89, 7.82, 2.69]], "O": [[7.55, 4.28, 2.14], [4.91, 0.07, 2.82], [6.58, 6.71, 0.64], [9.07, 6.0, 6.48], [6.45, 4.12, 0.03], [1.83, 3.53, 1.51], [6.29, 8.37, 3.37], [0.14, 3.0, 7.74], [8.14, 5.42, 9.19], [7.22, 8.1, 8.62], [7.27, 1.61, 6.32], [1.92, 8.14, 5.33], [9.76, 0.82, 6.97], [3.97, 6.95, 10.2], [4.27, 7.06, 4.4], [0.08, 3.55, 5.49], [1.77, 0.67, 7.06], [2.65, 4.42, 4.24], [2.07, 2.14, 9.2], [9.85, 7.71, 9.05], [5.36, 9.57, 5.45], [7.75, 9.58, 6.67], [3.9, 0.79, 0.05], [6.73, 2.2, 3.22], [1.67, 5.93, 0.07], [5.41, 10.49, 7.89], [8.32, 4.03, 4.83], [8.28, 3.62, 7.62], [1.98, 7.48, 8.11], [5.54, 9.21, 0.03], [3.76, 8.42, 2.14], [9.7, 4.64, 0.26], [5.07, 4.68, 2.55], [10.14, 8.65, 6.85], [0.7, 9.41, 2.71], [9.4, 10.05, 0.82], [3.36, 4.6, 8.55], [0.62, 7.87, 0.96], [8.0, 0.22, 9.05], [3.34, 5.87, 6.37], [6.88, 1.63, 0.69], [0.56, 6.62, 3.65], [0.61, 10.28, 9.41], [10.21, 4.01, 3.12], [5.58, 2.62, 8.45], [3.92, 2.08, 5.47], [9.61, 2.16, 9.76], [1.39, 1.08, 1.22], [9.39, 1.96, 1.88], [0.18, 5.42, 8.62], [2.72, 6.21, 2.47], [0.93, 5.83, 5.97], [4.04, 2.43, 2.44], [9.07, 9.06, 3.8], [9.05, 6.83, 1.21], [6.62, 7.14, 6.22], [4.6, 8.05, 7.97], [3.01, 10.11, 4.38], [1.54, 1.76, 3.83], [4.18, 3.47, 0.3], [6.28, 4.63, 6.22], [5.63, 5.8, 8.59], [2.58, 9.23, 0.25], [8.73, 6.45, 3.76], [9.15, 1.57, 4.47]], "Ti": [[0.26, 7.06, 7.47], [8.73, 9.15, 8.19], [9.59, 4.0, 9.0], [8.46, 2.98, 3.26], [3.21, 4.43, 2.55], [0.52, 1.19, 8.33], [7.86, 5.37, 0.53], [0.73, 9.87, 0.86], [5.78, 7.53, 9.86], [8.6, 1.04, 0.23], [6.65, 1.18, 7.96], [4.34, 9.9, 1.14], [3.54, 6.43, 8.08], [10.5, 6.38, 10.37], [5.01, 4.07, 9.28], [4.63, 8.79, 3.81], [2.61, 7.32, 0.88], [2.72, 2.18, 0.28], [0.57, 2.53, 2.41], [6.06, 8.78, 6.93]]}}, "density": {"method": "The volume that VASP's r²SCAN+rVV10 gave after the learned potential's quench.", "known_error": "It was 4% from the measured density (root mean square) in 45 oxide glasses and dense films.", "g_per_cm3": 4.72}, "thermal_conductivity": {"method": "Calculated by the harmonic theory of Allen and Feldman, in r²SCAN+rVV10 without spin, by our plane-wave PAW DFT code. That relaxed the cell's atoms again at its volume, to 0.003 eV/Å, and found its force constants by perturbation theory, at 500 eV and Γ. They were interpolated to 4×4×4 wavevectors, with the long-ranged forces of the Born charges. A mode's diffusivity sums its couplings to the others by the heat flux, and we gave that sum's delta function a Gaussian's standard deviation of 1.2 meV, which is four spacings of the lower half of the modes. The modes have Bose–Einstein statistics, and the structure is frozen at every temperature. Anharmonicity, the long free paths of sound waves, any electrons' heat and a film's interfaces are left out.", "known_error": "It usually reads low, and it failed its check on films. For about 55 bulk oxide glasses at room temperature, it gave a median 0.8 of the measured value, and 0.65 to 1.1 for eight in ten. About a quarter of those were measured as diffusivities, which we multiplied by our own heat capacities. For 19 oxide and nitride films the median was 0.8 too, but that range was 0.5 to 1.6, and it predicted the changes between one laboratory's films no better than assuming none. In–Zn and In–Ga–Zn oxides read 0.45 to 0.75, and no oxide of Hf or Zr could be checked. Other temperatures are nearly unchecked, and the cold values can be much lower still, as Si₃N₄'s was at 100 K.", "at_300_k_w_per_m_k": 0.983, "along_x_y_and_z_at_300_k_w_per_m_k": [0.991, 1.02, 0.941], "by_temperature_w_per_m_k": {"100 K": 0.439, "150 K": 0.644, "200 K": 0.796, "250 K": 0.905, "300 K": 0.983, "400 K": 1.08, "500 K": 1.14, "600 K": 1.17}}, "dielectric_response": {"method": "Perturbation theory in r²SCAN+rVV10 by our DFT code, on a shifted 2×2×2 mesh, with the ions' part from the harmonic modes at Γ. One soft mode can dominate that part in a cell.", "known_error": "These weren't themselves checked against measurements. In 356 oxide cells both constants were a median 2% above those of a method in VASP, whose static constant erred by about 25% against measured oxides. That one was 1.6 to 1.8 times too high for five of nine films with much La or Zr, and only 0.4 to 0.6 of the four highest measured constants, those of Nb₂O₅, SrTa₂O₆, LaLuO₃ and a bismuth borate.", "electronic_dielectric_constant": 5.27, "static_dielectric_constant": 27.8, "mean_born_charges_e": {"La": 4.59, "Nb": 6.08, "O": -2.59, "Ti": 5.13}}, "run_times": ["r²SCAN+rVV10 relaxation, perturbation theory with a field and Allen–Feldman sums in our DFT code (97 atoms): 562 s on 16 vCPUs (AMD EPYC)."]}